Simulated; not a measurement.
{"property": "how strain changes a hop's barrier", "host": "4H-SiC", "formula": "SiC", "defect": "Bi on a site of Si paired with a vacancy of Si", "symbol": "Bi_Si–v_Si", "method": "Plane-wave PAW DFT, in a supercell of 160 sites with one k-point away from Γ, Gaussian smearing of 0.01 eV and no symmetry, at 0 K and without vibrations, dispersion or spin–orbit coupling. The starts are the lowest form and the highest saddle of the lowest path for long-range travel that a search with elastic bands had found in r²SCAN, without strain and with an older build. That path keeps the vacancy within 4.4 Å of the guest. r²SCAN relaxed the atoms to 0.005 eV/Å without strain, and to 0.01 at each strain of the series. The saddle, to twice those forces, came from a minimum-mode search that tested its curvature and order once but not its ends, and was mostly followed by relaxations across that mode and our own Newton steps along it. HSE06 and PBEsol each moved the atoms again, without strain. Each method has its own lattice and elastic constants, and its cutoff's middle is 450 eV in r²SCAN, 390 eV in HSE06 and 390 eV in PBEsol. Each relaxed cell was searched for lower electronic states, with an open shell's net spin held. A strained one starts from the unstrained structure and magnetic order, so another form may come lower under strain. Dipoles come from the stress less the perfect supercell's, averaged over the defect's own symmetry. Charged formation energies have Kumagai and Oba's correction, with r²SCAN's static permittivity and its slope in the strain. Their dipoles take the band edge's own slope, in place of the program's estimated offset. A barrier is a plain difference of energies.", "known_error": "This kind missed its check against measurements. The main methods missed five measured migration volumes, all small, by 93% of their mean size on average. Only one was in a host with a gap, germanium, where r²SCAN has the right sign but over twice the size. No saddle's anisotropy was checked. A migration volume can depend on the supercell's size, mostly in oxides and Ge. In r²SCAN a larger supercell changed 13 of 77 migration volumes by over 10% and 0.5 Å³, with a median of 19% among those. Ten of them were among the 32 in oxides, and two among the five in Ge.", "definitions": "Strain and stress are positive in tension. The conventional cell's a lies along x and its b in the plane of x and y, and tensors are listed as xx, yy, zz, yz, xz and xy. The elastic dipole is minus the formation energy's slope in the strain, with the atoms' chemical potentials fixed. The relaxation volume is that energy's slope in the pressure, where 1 Å³ is 6.24 meV/GPa. It's the crystal's change of volume at a fixed number of sites. An atom's listed neighbours are only its nearest, and may leave out bonds that are over about a tenth longer. So these volumes and the series leave out the new site that a vacancy's atom may take elsewhere, which its formation volume and enthalpy would include. A charged defect's values depend on where its electrons go, and have the Fermi level tied to the valence band's top unless they name the conduction band. Where a strain splits either edge, dipoles and slopes take its mean. The barrier is the saddle's energy over the lowest form's, which needn't lie beside it, and leaves out the defect's formation. The migration dipole is the saddle's less the mean over the lowest form's orientations, and a positive migration volume means that pressure raises the barrier. Under biaxial strain the crystal is a film on the named plane with a free face, and under uniaxial stress a bar along the named direction with free sides, both by linear elasticity. Slopes are for the printed orientation under each equivalent plane or direction. The series takes at each sign the one that lowers the energy most, as if the defect could turn, and does so for the form and the saddle separately, so it gives the easiest copy of this hop, which needn't be enough for long-range travel. The barrier's slopes hold only while a strain splits the lowest form's orientations by less than kT.", "notes": ["Another saddle on the path lay within 0.15 eV of this one, and could become the highest under strain.", "This charge needn't be the stable one at a given Fermi level.", "Without strain, one such path runs only within one plane, or any equivalent one, and the search found none as low that spreads further.", "All the methods share a supercell and k-point that needn't have the host's symmetry. Where an unpaired electron has nearly equal orbitals to choose from, that can pick one or turn the dipole."], "host_crystal": {"space_group": "P6_3mc", "a_b_c_Å": {"r²SCAN": [3.078, 3.078, 10.077], "HSE06": [3.073, 3.073, 10.056], "PBEsol": [3.078, 3.078, 10.075]}, "volume_per_atom_Å3": {"r²SCAN": 10.33, "HSE06": 10.28, "PBEsol": 10.33}, "bulk_modulus_GPa": {"r²SCAN": 227, "HSE06": 233, "PBEsol": 222}, "elastic_constants_in_r²SCAN_GPa": {"C11": 524, "C12": 108, "C13": 51, "C33": 573, "C44": 172, "C66": 208}, "band_gap_eV": {"r²SCAN": 2.61, "HSE06": 3.15, "PBEsol": 2.12}, "gap_under_pressure_meV_per_GPa": {"r²SCAN": 2.2, "HSE06": 2.4, "PBEsol": 1.1}}, "lowest_form": {"charge": -2, "net_spin_μB": 1, "structure_in_r²SCAN": {"point_group_within_0.04_Å": "m", "in_words": "One Bi lies between the sites, with 4 C at 2.50 to 2.53 Å and 2 Si at 2.57 Å. One C has 3 C at 1.63 to 1.67 Å, and lies 0.26 Å from a site of Si, which in the perfect crystal has 4 neighbours at a mean 1.89 Å. A site of C, which in the perfect crystal has 4 neighbours at a mean 1.89 Å, is empty, with 2 Si at 2.06 Å and 1 C at 2.14 Å from its middle. A site of Si, which in the perfect crystal has 4 neighbours at a mean 1.89 Å, is empty, with 3 C at 2.02 to 2.12 Å from its middle. The largest moments, in μB, are 0.12 on Bi and 0.12 on C.", "nearest_atoms_Å": ["Bi 0.00 -0.44 -0.41", "C 0.00 1.51 1.20", "C -1.40 2.13 0.62", "C 1.40 2.14 0.62", "C 0.00 1.29 2.85", "C 0.00 -2.46 -1.95", "Si -1.70 -1.52 1.18", "Si 1.70 -1.51 1.18", "C -1.72 0.46 -1.98", "C 1.74 0.48 -2.00"]}, "Bader_charges_and_volumes_in_r²SCAN": "Bi +0.81 e and 19.0 Å³; C -0.24 e and 8.9 Å³; the perfect host's C -2.89 e and 16.4 Å³; the perfect host's Si +2.89 e and 4.2 Å³", "elastic_dipole_eV": {"r²SCAN": [13.7, 19.7, -6.5, -0.3, 0.0, 0.0], "HSE06": [12.9, 19.0, -7.4, -0.3, 0.0, 0.0], "PBEsol": [10.0, 16.2, -6.8, -0.2, 0.0, 0.0]}, "relaxation_volume_Å3": {"r²SCAN": 6.3, "HSE06": 5.6, "PBEsol": 4.6}, "relaxation_volume_with_the_Fermi_level_at_the_conduction_band_Å3": {"r²SCAN": 5.5, "HSE06": 4.8, "PBEsol": 4.3}}, "saddle": {"charge": -2, "net_spin_μB": 1, "structure_in_r²SCAN": {"point_group_within_0.04_Å": "1", "in_words": "One Bi has 4 C at 2.12 to 2.19 Å, and lies on a site of Si, which in the perfect crystal has 4 neighbours at a mean 1.89 Å. One Si lies between the sites, with 1 C at 1.78 Å, 2 C at 2.11 to 2.13 Å and 1 Si at 2.43 Å. A site of Si, which in the perfect crystal has 4 neighbours at a mean 1.89 Å, is empty, with 4 C at 1.94 to 2.02 Å from its middle. A site of Si, which in the perfect crystal has 4 neighbours at a mean 1.89 Å, is empty, with 4 C at 1.85 to 2.01 Å from its middle. The host's other largest moves are C by 0.37 Å. The largest moments, in μB, are 0.38 on C, 0.14 on C and 0.13 on C.", "nearest_atoms_Å": ["Si 0.35 -0.76 -0.45", "Bi -1.13 1.38 1.77", "C 0.36 0.74 -1.39", "C -1.02 -0.64 1.15", "C 1.78 -2.14 -1.27", "C 1.80 -0.35 1.29", "C -1.01 -2.17 -1.28", "C -2.77 0.66 -1.34", "C 3.57 0.67 -1.33", "C 0.58 2.49 1.13", "C -2.87 2.46 1.13", "C -1.14 1.46 3.96", "Si 0.39 -3.18 -0.69"]}, "Bader_charges_and_volumes_in_r²SCAN": "Bi +1.38 e and 16.8 Å³; Si +2.61 e and 5.4 Å³", "elastic_dipole_eV": {"r²SCAN": [2.5, 30.1, 25.8, -5.5, 0.7, -0.2], "HSE06": [1.8, 29.7, 25.3, -5.4, 0.9, 0.1], "PBEsol": [1.6, 27.6, 25.1, -4.5, 1.2, 0.5]}, "relaxation_volume_Å3": {"r²SCAN": 13.8, "HSE06": 13.1, "PBEsol": 13.1}, "relaxation_volume_with_the_Fermi_level_at_the_conduction_band_Å3": {"r²SCAN": 13.0, "HSE06": 12.3, "PBEsol": 12.7}}, "hop": {"largest_moves_between_its_ends": "Si by (-3.0, -0.1, -0.1) Å", "barrier_eV": {"r²SCAN": 3.15, "HSE06": 3.49, "PBEsol": 3.68}, "migration_dipole_eV": {"r²SCAN": [-14.2, 13.4, 32.3, -5.5, 0.7, -0.2], "HSE06": [-14.1, 13.7, 32.7, -5.4, 0.9, 0.1], "PBEsol": [-11.6, 14.4, 31.9, -4.5, 1.2, 0.5]}, "migration_volume_Å3": {"r²SCAN": 7.5, "HSE06": 7.5, "PBEsol": 8.4}, "slopes_of_the_barrier": {"meV_per_%_of_biaxial_strain": {"(0 0 1)": {"r²SCAN": 65, "HSE06": 69, "PBEsol": 40}}, "meV_per_%_of_strain_under_uniaxial_stress": {"[1 0 0]": {"r²SCAN": 192, "HSE06": 196, "PBEsol": 174}, "[1 1 0]": {"r²SCAN": -55, "HSE06": -58, "PBEsol": -69}, "[0 1 0]": {"r²SCAN": -59, "HSE06": -56, "PBEsol": -59}}}, "classical_rates_with_an_assumed_prefactor_of_1e13_per_s": {"at_400_°C": {"log10_of_hops_per_s": {"r²SCAN": -10.6, "HSE06": -13.1, "PBEsol": -14.5}, "factor_at_1_GPa_of_pressure": {"r²SCAN": 0.45, "HSE06": 0.45, "PBEsol": 0.4}, "range_of_the_methods_in_decades": 4.0}, "at_1000_°C": {"log10_of_hops_per_s": {"r²SCAN": 0.5, "HSE06": -0.8, "PBEsol": -1.6}, "factor_at_1_GPa_of_pressure": {"r²SCAN": 0.65, "HSE06": 0.65, "PBEsol": 0.62}, "range_of_the_methods_in_decades": 2.1}}}, "agreement_of_the_methods": "Each of the defect's volumes and slopes has 3 methods. Of the 9 that aren't close to zero, they agree on every sign, and their range is a median 11% of the largest size.", "series_in_r²SCAN": {"hydrostatic_pressure": {"volume_change_%": [-1.5, 0.0, 1.5], "pressure_GPa": [3.51, 0.0, -3.3], "lowest_form": {"mean_distance_from_Bi_to_its_4_nearest_C_Å": [2.498, 2.519, 2.54], "mean_distance_from_an_empty_site_of_Si_to_its_neighbours_less_any_that_has_left_its_site_Å": [2.057, 2.075, 2.094]}, "saddle": {"mean_distance_from_Bi_to_its_4_nearest_C_Å": [2.139, 2.149, 2.159], "mean_distance_from_an_empty_site_of_Si_to_its_neighbours_less_any_that_has_left_its_site_Å": [1.95, 1.968, 1.986]}, "barrier_eV": [3.311, 3.151, 2.992]}, "biaxial_strain_on_(0 0 1)": {"strain_%": [-2.0, -1.0, 0.0, 1.0, 2.0], "stress_GPa": [-13.58, -6.51, 0.0, 5.98, 11.45], "volume_change_per_unit_strain": 1.82, "lowest_form": {"mean_distance_from_Bi_to_its_4_nearest_C_Å": [2.467, 2.493, 2.519, 2.544, 2.57], "mean_distance_from_an_empty_site_of_Si_to_its_neighbours_less_any_that_has_left_its_site_Å": [2.019, 2.045, 2.075, 2.107, 2.14]}, "saddle": {"mean_distance_from_Bi_to_its_4_nearest_C_Å": [2.123, 2.136, 2.149, 2.162, 2.175], "mean_distance_from_an_empty_site_of_Si_to_its_neighbours_less_any_that_has_left_its_site_Å": [1.928, 1.945, 1.968, 1.992, 2.015]}, "barrier_eV": [3.032, 3.086, 3.151, 3.216, 3.278]}, "uniaxial_stress_along_[1 0 0]_unless_another_is_named": {"strain_%": [-1.0, 0.0, 1.0], "stress_GPa": [-5.12, 0.0, 4.86], "volume_change_per_unit_strain": 0.73, "lowest_form": {"direction": ["[1 0 0]", null, "[1 1 0]"], "mean_distance_from_Bi_to_its_4_nearest_C_Å": [2.508, 2.519, 2.529], "mean_distance_from_an_empty_site_of_Si_to_its_neighbours_less_any_that_has_left_its_site_Å": [2.063, 2.075, 2.088]}, "saddle": {"direction": ["[1 0 0]", null, "[0 1 0]"], "mean_distance_from_Bi_to_its_4_nearest_C_Å": [2.144, 2.149, 2.155], "mean_distance_from_an_empty_site_of_Si_to_its_neighbours_less_any_that_has_left_its_site_Å": [1.958, 1.968, 1.978]}, "barrier_eV": [2.992, 3.151, 3.109]}}, "run_times": ["r²SCAN relaxation and search for lower states of the perfect supercell, in the DFT code (160 atoms): 68 s on 8 vCPUs (AMD EPYC).", "r²SCAN relaxation and search for lower states, in the DFT code (159 atoms): 405 s on 8 vCPUs (Intel Xeon).", "r²SCAN relaxations and searches for lower states under strain of the perfect supercell, in the DFT code, 5 runs (160 atoms): 83 to 167 s each on 8 vCPUs (AMD EPYC).", "r²SCAN relaxations and searches for lower states under strain, in the DFT code (159 atoms): 657 s on 8 vCPUs (AMD EPYC).", "r²SCAN saddle search and search for lower states, in the DFT code (159 atoms): 3,439 s on 8 vCPUs (Intel Xeon).", "r²SCAN saddle searches and searches for lower states under strain, in the DFT code (159 atoms): 3,469 s on 8 vCPUs (Intel Xeon).", "HSE06 relaxation and search for lower states of the perfect supercell, in the DFT code (160 atoms): 23 s on one H100.", "HSE06 relaxation and search for lower states, in the DFT code (159 atoms): 1,273 s on 8 vCPUs (Intel Xeon).", "HSE06 saddle search and search for lower states, in the DFT code (159 atoms): 1,247 s on 8 vCPUs (Intel Xeon).", "PBEsol relaxation and search for lower states of the perfect supercell, in the DFT code (160 atoms): 33 s on 8 vCPUs (AMD EPYC).", "PBEsol relaxation and search for lower states, in the DFT code (159 atoms): 220 s on 8 vCPUs (AMD EPYC 9755).", "PBEsol saddle search and search for lower states, in the DFT code (159 atoms): 1,032 s on 8 vCPUs (Intel Xeon)."]}